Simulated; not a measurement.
{"what": "Modifying a surface, as before an etch: added Cl, on bare Ge(100), with buckled dimers (p(2×2))", "coverage": "4 Cl atoms in the cell, which is 3.1 per nm², or 1/2 for each (1×1) cell of the unreconstructed face", "series": "The coverage changes, through 2, 4, 6, 8, 10, 12 and 16 in the cell.", "method": "Plane-wave PAW DFT in our DFT code, with a smooth cutoff centred on 570 eV, a Γ-centred 3×3 mesh, a dipole correction, and Gaussian smearing of 0.02 eV, extrapolated to zero. Slabs and gases were relaxed in r²SCAN+rVV10. RPBE, rev-vdW-DF2 and HSE06 are single points on the r²SCAN+rVV10 structures and lattice, and of those only rev-vdW-DF2 has dispersion. The cell keeps the untreated lattice, so a modified layer can be strained. Energies have no zero-point, thermal or spin–orbit terms, and none is a barrier. Each slab's energy had a search for lower electronic states, spin-polarised ones included (a lighter one in HSE06). Each gas is the lowest of a few shapes, in each functional's own lowest spin, which needn't be the measured ground state.", "starting_surface": "Ge₅₆H₁₆, over 128.0 Å². The slab was cut from the bulk crystal, with 7 atomic layers and an H-capped back. The lowest 2 layers and their H are held. The p(2×2) buckling stands in for the real face's closely related c(4×2).", "search": "Basin hopping with short anneals, on the learned potentials PET-MAD-XS and PET-MAD-S (1.6), which have no spin, tried 5,509 structures, with the added atoms on the surface, in its bonds and beneath it. The lowest structures on like materials and with other added elements were also tried here, first on a learned potential. The surface's own atoms could move, but none was added or lost. A structure didn't count if a molecule had come off, if two like added atoms had bonded, if one lay among the held atoms, or if it stood over 6 Å above the starting top. DFT calculated 16 of them and relaxed 11, with PET-MAD-S choosing the optimiser's steps. The lowest in this cell needn't be the real surface's form, nor one that it can reach.", "known_errors": "This kind's check against measurements passed for structures, and missed for energies and levels. In r²SCAN+rVV10, 25 bond lengths of adatoms on metals, Si and Ge were off by a mean 1.3% (0.03 Å), and the commonest site was right in all 30 layers, though for I on Ni(100) the lowest structure was a rebuilt one, and not the measured overlayer. It overbound H, O, Cl and I on metals by a mean 12% of the bond to the free atom (0.41 eV in 14 cases, against a mark of 8%), and by 28% in the four with a halogen. On those 14, rev-vdW-DF2 erred by 12% and RPBE by 5%. They take the lowest calculated coverage, which can be below the measured one. In r²SCAN+rVV10, eight changes of a work function, ionisation energy or electron affinity were off by a mean 38% (0.51 eV, against a mark of 25%), and 11 of 12 measured signs were right. The largest error was 87% (2.6 eV), for O on diamond, where the search found a rebuilt layer that the real surface needn't have. No binding energy was checked on a semiconductor. Against nine measured enthalpies of reactions among main-group gases, the bare electronic energies were off by a mean 2% (0.16 eV) in r²SCAN+rVV10, 8% in RPBE, 5% in rev-vdW-DF2 and 2% in HSE06. Against four of tungsten's fluorides, which also lack spin–orbit coupling, r²SCAN+rVV10 overbound by a mean 7% (0.9 eV). Removal energies haven't been checked against measurements, and aren't etch rates. They can jump by several eV between coverages, with how well the hole heals. Of about 1,600 whose remaining atoms another calculation also reached, a fifth were over 10% lower with the rest in its lowest known form. RPBE's removal energies can be far below the others'. In one test each on Si, TiN and HfO₂, relaxing the slabs in RPBE at its own volume raised them by 1, 5 and 19% (up to 0.65 eV), which closed under a fifth of that difference. A second search, twice as hard and from another seed, ended over 0.05 eV a cell above or below the first in 3 of 78 plain overlayers, and in 33 of 76 rebuilt layers. Those 33 differed by a median 3% of the mean reaction energy (0.04 eV), and four by over 10%. On the same structures and one k-point, VASP differed from our DFT code by a mean 0.7% in both 173 reaction energies (0.01 eV) and 100 removal energies (0.03 eV).", "lowest_structure_in_r²SCAN+rVV10": "The added atoms lie on the surface, and break none of its back bonds.", "reaction_energies_eV (negative is downhill)": [{"reaction": "1/2 Cl₂(g) → Cl(surface)", "mean_from_the_starting_surface": {"r²SCAN+rVV10": -2.26, "RPBE": -1.8, "rev-vdW-DF2": -2.0, "HSE06": -2.08}, "methods_on_its_sign": "they agree", "mean_from_2_to_4_in_the_cell": {"r²SCAN+rVV10": -2.25, "RPBE": -1.78, "rev-vdW-DF2": -1.97, "HSE06": -2.07}}, {"reaction": "Cl(g) → Cl(surface)", "mean_from_the_starting_surface": {"r²SCAN+rVV10": -3.57, "RPBE": -3.09, "rev-vdW-DF2": -3.41, "HSE06": -3.39}, "methods_on_its_sign": "they agree"}, {"reaction": "HCl(g) → Cl(surface) + 1/2 H₂(g)", "mean_from_the_starting_surface": {"r²SCAN+rVV10": -1.3, "RPBE": -0.89, "rev-vdW-DF2": -1.14, "HSE06": -1.1}, "methods_on_its_sign": "they agree"}], "taking_off_an_atom": {"about": "The energy to take one atom of the surface into the gas, alone or with ligands from within 5 Å. PET-MAD-S ranked up to 12 unlike atoms that have enough within that reach, mostly with only their own and the nearest others, and DFT relaxed what the easiest of those left behind. That had no further search, so each value is an upper bound on its reaction's energy in this cell. A lone atom was taken from a modified site. Bonds and moves are net changes, since a like atom can drop into the hole. Only these products were tried.", "from_this_surface": [{"leaves_as": "GeCl(g)", "its_unpaired_electrons_in_r²SCAN+rVV10": 1, "energy_eV": {"r²SCAN+rVV10": 4.58, "RPBE": 3.27, "rev-vdW-DF2": 3.74, "HSE06": 4.41}, "methods_on_the_sign": "they agree", "bonds_cut": {"Ge–Ge": 3}, "net_bonds_gained_by_the_rest": {"Ge–Cl": 1}, "its_ligands": "It had 1 of its 1 ligand already.", "atoms_tried": 7, "largest_move_of_the_rest_Å": 2.83}, {"leaves_as": "GeCl₂(g)", "its_unpaired_electrons_in_r²SCAN+rVV10": 0, "energy_eV": {"r²SCAN+rVV10": 3.68, "RPBE": 2.06, "rev-vdW-DF2": 2.76, "HSE06": 3.24}, "methods_on_the_sign": "they agree", "bonds_cut": {"Ge–Ge": 3, "Ge–Cl": 1}, "its_ligands": "It had 1 of its 2 ligands, and took 1 from other atoms.", "atoms_tried": 4, "largest_move_of_the_rest_Å": 0.45}], "from_the_starting_surface": [{"leaves_as": "Ge(g)", "its_unpaired_electrons_in_r²SCAN+rVV10": 2, "energy_eV": {"r²SCAN+rVV10": 5.17, "RPBE": 4.04, "rev-vdW-DF2": 4.58, "HSE06": 4.93}, "methods_on_the_sign": "they agree", "bonds_cut": {"Ge–Ge": 3}, "atoms_tried": 4, "largest_move_of_the_rest_Å": 0.74}]}, "the_modified_layer": {"about": "All in r²SCAN+rVV10, as means over each group. For the surface's own atoms, two numbers are the values before and after the modification. Bonds are judged by distance. A back bond joins two of the starting surface's atoms, other than H and terminal groups, and counts as broken once it's 25% longer or another atom has gone into it. ICOHP (more negative for a stronger covalent bond, and not a bond energy) and the bond order ICOBI come from our DFT code's own, still provisional projection, and compare only between bonds of the same elements. Bader's charges are left out where their basins are in doubt. Löwdin's depend on the projection, and show only trends.", "added_atoms": [{"atoms": "4 Cl, bonded to 1 Ge", "height_over_those_Å": 2.04, "Bader_charge_e": -0.54, "Löwdin_charge_e": -0.23, "Cl–Ge": {"length_Å": 2.168, "ICOHP_eV": -6.34, "ICOBI": 0.89}}], "lowest_and_highest_added_atom_over_the_starting_top_Å": [1.58, 1.59], "mean_distance_to_the_nearest_like_added_atom_Å": {"Cl": 4.01}, "the_surface's_atoms": [{"atoms": "4 Ge, bonded to 1 Cl of the added atoms", "rise_Å": -0.03, "Bader_charge_e": [0.07, 0.49], "change_of_Löwdin_charge_e": 0.25, "back_bonds_an_atom": {"before": 3.0, "kept": 3.0}, "kept_back_bonds": {"to": "Ge", "length_Å": [2.5, 2.479], "ICOHP_eV": [-4.86, -4.94], "ICOBI": [0.904, 0.831]}}], "broken_back_bonds_in_the_cell": 0}, "levels_eV": {"about": "The edges are the highest filled and lowest empty levels on the mesh, from the vacuum over the top face. The whole slab's are often states of its untreated back. They are a thin slab's, which may be surface states, and aren't the bulk's ionisation energy or electron affinity.", "edges": {"r²SCAN+rVV10": {"before": {"whole_slab": [-4.97, -4.65]}, "after": {"whole_slab": [-5.89, -5.15]}}, "HSE06": {"before": {"whole_slab": [-5.07, -4.41]}, "after": {"whole_slab": [-6.07, -4.96]}}}, "rise_of_the_vacuum_level_over_the_held_atoms'_potential": {"r²SCAN+rVV10": 0.88, "RPBE": 0.91, "rev-vdW-DF2": 0.9, "HSE06": 0.96}}, "other_structures": {"others_that_r²SCAN+rVV10_relaxed_to_within_0.01_to_0.2_eV_a_cell": 1}, "structure": {"about": "Relaxed in r²SCAN+rVV10, in Cartesian Å, and without its 48 deepest atoms.", "cell": [[11.313, 0.0, 0.0], [0.0, 11.313, 0.0], [0.0, 0.0, 29.0]], "added": ["Cl 11.24 11.28 13.27", "Cl 2.86 2.84 13.26", "Cl 0.06 5.70 13.26", "Cl 8.43 2.84 13.25"], "others": ["Ge 5.24 6.03 11.72", "Ge 6.07 10.94 11.72", "Ge 10.75 0.55 11.24", "Ge 0.56 5.11 11.24", "Ge 2.37 3.35 11.21", "Ge 8.94 2.31 11.21", "Ge 7.70 9.18 10.89", "Ge 3.62 7.79 10.89", "Ge 6.91 7.02 10.10", "Ge 4.41 9.95 10.09", "Ge 4.26 4.41 10.05", "Ge 7.05 1.25 10.05", "Ge 1.35 1.47 10.01", "Ge 9.96 4.19 10.01", "Ge 9.83 9.95 10.00", "Ge 1.48 7.02 10.00", "Ge 5.66 2.83 8.74", "Ge 2.84 11.30 8.72", "Ge 8.47 5.67 8.71", "Ge 11.31 8.49 8.67", "Ge 5.66 8.48 8.50", "Ge 0.00 2.83 8.47", "Ge 2.86 5.63 8.46", "Ge 8.46 0.03 8.46"]}, "second_search": {"method": "A random sample of series was searched again, twice as hard and from another seed, with the same DFT. The rest of this record is the first search's.", "lowest_structure_in_r²SCAN+rVV10": "The added atoms lie on the surface, and break none of its back bonds.", "mean_energy_of 1/2 Cl₂(g) → Cl(surface), eV": {"r²SCAN+rVV10": -2.26, "RPBE": -1.8, "rev-vdW-DF2": -2.0}, "rise_of_the_vacuum_level_eV": {"r²SCAN+rVV10": 0.88, "RPBE": 0.91, "rev-vdW-DF2": 0.9}}, "run_times": ["r²SCAN+rVV10 relaxation of the starting surface in our DFT code, with other functionals' single points (72 atoms): 644 s on 16 vCPUs (AMD EPYC).", "r²SCAN+rVV10 relaxations of a gas in our DFT code, with other functionals' single points, 7 runs (1 to 3 atoms): 29 to 471 s each on 8 vCPUs (AMD EPYC).", "r²SCAN+rVV10 relaxations with the treatment undone, in our DFT code (72 atoms): 493 s on 16 vCPUs (Intel Xeon).", "r²SCAN+rVV10 relaxations of the surfaces that products leave behind, in our DFT code, with other functionals' single points, 2 runs (71 to 74 atoms): 2,861 to 8,759 s each on 16 vCPUs (AMD EPYC).", "HSE06 single points in our DFT code, from r²SCAN+rVV10's states, 2 runs (71 to 76 atoms): 112 to 132 s each on one H200.", "basin hopping on the learned potentials PET-MAD-XS and PET-MAD-S (1.6), 4 runs (76 atoms): 787 to 1,694 s each on 16 vCPUs (AMD EPYC, Intel Xeon).", "r²SCAN+rVV10 relaxations of a coverage's candidates in our DFT code, with other functionals' single points, 2 runs (76 atoms): 5,608 to 6,457 s each on 16 vCPUs (AMD EPYC).", "relaxations with a learned potential, and not DFT, 3 runs (76 atoms): 1 s each on one shared H100.", "a look for atoms to remove, on the learned potential PET-MAD-S (1.6): 29 s on 16 vCPUs (Intel Xeon)."]}